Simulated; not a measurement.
{"formula": "Ca2Sb2S5", "space_group": "P2_1/c", "property": "point defect", "of": {"defect": "Sb on S's site", "site": ["S", "4e", 0.1209, 0.191, 0.0633]}, "method": {"name": "HSE06 supercell at one k-point, with the atoms held where r²SCAN+rVV10 left them after a search in PBEsol, and corrected for its size", "program": "VASP 6.6.1, with our DFT code for the band gap and the permittivities, and pydefect 0.10.1 for the correction", "known_error": "This sort of defect wasn't checked systematically, but donors' levels deeper than 0.1 eV were 0.3 eV from measured ones on average, and anion vacancies' 0.5 eV; it binds localised holes less deeply than our study in r²SCAN, by up to 2 eV in the widest gaps."}, "notes": ["Only the nearest neighbours are listed, so longer bonds may be left out.", "The remaining notes are on the crystal's structure and ground state.", "The gap in r²SCAN+rVV10 is typically 20 to 30% too narrow, by our tests."], "caution": "Some of these results are doubtful; see the notes after them.", "structure": {"cell": {"a": 15.04, "b": 5.689, "c": 11.33, "beta": 111.17}, "sites": [["Ca", "4e", 0.1059, 0.2211, 0.3068], ["Ca", "4e", 0.3342, 0.231, 0.1672], ["Sb", "4e", 0.124, 0.7421, 0.5721], ["Sb", "4e", 0.3846, 0.6596, 0.9467], ["S", "4e", 0.0976, 0.7225, 0.2754], ["S", "4e", 0.1209, 0.191, 0.0633], ["S", "4e", 0.2983, 0.7309, 0.1581], ["S", "4e", 0.3044, 0.2206, 0.4033], ["S", "4e", 0.4998, 0.0111, 0.6534]], "relaxed_in": "r²SCAN+rVV10", "starting_structure": "a measured one from the Crystallography Open Database"}, "values": {"host_band_gap_eV": 2.14, "stable_charges": [2, 1, 0, -1], "transition_levels": [{"charges": "+2/+1", "above_valence_band_eV": 0.08, "below_conduction_band_eV": 2.06}, {"charges": "+1/0", "above_valence_band_eV": 0.62, "below_conduction_band_eV": 1.52}, {"charges": "0/-1", "above_valence_band_eV": 0.91, "below_conduction_band_eV": 1.23}]}, "ground_state": {"method": "r²SCAN+rVV10", "program": "our DFT code", "energy_above_hull_meV_per_atom": 1, "magnetic_order": "none"}, "notes_on_the_results": {"notes": ["Charges from +3 to −1 were calculated, in a supercell of 72 atoms whose images lie 11.4 Å apart. There, at one mean-value k-point, away from Γ, VASP relaxed 18 defect structures with PBEsol, and then, with r²SCAN+rVV10, the best at each charge that the defect held. A relaxation stops, often at its first step in the second functional, once it is predicted to gain under 4 meV more in the first or 8 meV in the second, and that gain is counted. One that runs out of steps may have up to 50 meV left. The size correction (after Kumagai and Oba) uses a static permittivity of 12.1 to 19.0 by axis. Of three sites it is on the one that is lowest at a charge of −1, by 0.05 and 0.11 eV in PBEsol. Its other charges were started only there, and on another site its levels may differ. Of the five sites that S has, only three were calculated.", "VASP then ran HSE06 on six of the defect's structures and on the perfect cell, with the atoms held. Those are the states that were stable in r²SCAN or might become so, and the hybrid hasn't tested any other charge. The valence-band top is the perfect cell's highest level, moved by r²SCAN's step from its k-point to the true top, and the gap of 2.1 eV is HSE06's by our DFT code. These values leave out spin–orbit coupling, which narrows the ground state's gap by 0.05 eV.", "As the Fermi level rises through the gap, the defect's charge goes from +2 to +1, then 0, then −1. (+2/+1) lies 0.08 eV above the valence-band top and 2.06 eV below the conduction-band bottom. (+1/0) lies 0.62 eV above the valence-band top and 1.52 eV below the conduction-band bottom. (0/−1) lies 0.91 eV above the valence-band top and 1.23 eV below the conduction-band bottom.", "Counting from the valence-band top, the study from r²SCAN+rVV10's energies, in the same gap, has (+2/+1) at 0.08 eV; (+1/0) unsettled at 0.35 eV; (0/−1) at 0.93 eV. That study's energy at a charge of 0 isn't plain r²SCAN's, whose self-interaction tends to spread a carrier. The trapped hole's energy is taken from its orbital, as calculated in the same structure without that carrier.", "At a charge of −1, it has 3 Sb at 2.84 to 3.00 Å and 3 Ca at 3.02 to 3.30 Å, where S had 1 Sb at 2.47 Å and 3 Ca at 2.85 to 3.00 Å, and lies 0.3 Å off the site. At a charge of 0, with one unpaired electron and 66% of the atoms' spin on one Sb and one S, it has 3 Sb at 2.88 to 3.10 Å and 3 Ca at 3.04 to 3.42 Å, where S had 1 Sb at 2.47 Å and 3 Ca at 2.85 to 3.00 Å, and lies 0.3 Å off the site. At a charge of +1, it has 1 S at 2.65 Å, 2 Sb at 2.75 to 3.23 Å and 3 Ca at 3.06 to 3.22 Å, where S had 2 Sb at 2.47 to 3.23 Å and 3 Ca at 2.85 to 3.00 Å, and one S atom has moved 0.8 Å towards the defect's site. At a charge of +2, with one unpaired electron and 57% of the atoms' spin on one Sb, it has 1 S at 2.48 Å, 1 Sb at 2.76 Å and 1 Ca at 3.14 Å, where S had 1 Sb at 2.47 Å and 3 Ca at 2.85 to 3.00 Å (of which 2 Ca are now 3.21 to 3.31 Å away), and lies 0.5 Å off the site, and one Sb atom has moved 0.8 Å off its site.", "With self-interaction taken out, the study in r²SCAN traps a hole 0.93 eV from the valence-band top, at a charge of 0. Methods can differ by half an eV or more on such a carrier, even on one structure.", "That near the valence-band top, and at so high a charge, (+2/+1) may not lie in the gap at all, given the error of the correction for the cell's size."]}, "run_times": {"this_property": ["Our DFT code, r²SCAN single point (36 atoms, 12 k-points): 28 s on 4 vCPUs (AMD EPYC).", "Our DFT code, r²SCAN single point (36 atoms, 48 k-points): 23 s on 16 vCPUs (AMD EPYC).", "Our DFT code, r²SCAN single point with band energies, 6 runs (36 atoms, 12 k-points): from 13 s (bands at 10 k-points) to 52 s (bands at 60 k-points) on 16 vCPUs (AMD EPYC), summing to 2.6 min.", "Our DFT code, HSE06 single point with band energies (36 atoms, 12 k-points, bands at 2 k-points): 3.6 min on 32 vCPUs (Intel Xeon).", "Our DFT code, r²SCAN single point with band energies (36 atoms, 30 k-points, bands at 4 k-points): 25 s on 16 vCPUs (Intel Xeon).", "Our DFT code, r²SCAN DFPT Γ-point phonons, permittivity and Born charges with their ground state (36 atoms, 18 k-points): 92 min on 16 vCPUs (Intel Xeon).", "pydefect, finite-size charge corrections, 30 runs: 2 to 3 s each on 4 vCPUs, summing to 67 s.", "Its runs, timed or not, include those on the perfect crystal, and the semilocal search for the defect's structures."]}}